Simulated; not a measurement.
{"formula": "CaPbSn2S4", "space_group": "P2/m", "property": "refractive index and optical absorption", "method": {"name": "r²SCAN+rVV10 by independent particles, moved to HSE06's gap, without excitons, local fields, phonons or spin–orbit coupling", "program": "dft", "known_error": "In our test on PbTe, whose gap spin–orbit coupling nearly closes, this method falsely made it a solar cell of 28% efficiency."}, "notes": ["If p, d or f levels of Pb form a band edge, spin–orbit coupling mixes them, which can shrink the spread between polarisations.", "The remaining notes are on the crystal's structure and ground state.", "The ground state's two gaps alone don't show whether spin–orbit coupling has inverted the bands.", "Without spin–orbit coupling, the gap in r²SCAN+rVV10 of a compound of Pb, Bi or Po can be far wider than the real one, as it is in PbTe and Bi₂Te₃.", "With spin–orbit coupling a gap in r²SCAN+rVV10 is usually too narrow, unless the bands are inverted, so it needn't be nearer the real one than the gap without."], "caution": "Some of these results are doubtful; see the notes after them.", "values": {"refractive_index_at_long_wavelengths": 3.73, "electronic_permittivity": 13.9, "refractive_index_at_589_nm": 4.17, "refractive_index_at_589_nm_by_polarisation": {"along b": 4.1, "at 49° from a": 4.19, "at 30° from c": 4.23}, "birefringence_at_long_wavelengths": 0.123, "birefringence_at_589_nm": 0.133, "abbe_number": null, "onset_of_direct_absorption_at_1_per_μm_eV": 0.58, "onset_above_band_gap_eV": 0.22, "onset_of_direct_absorption_at_10_per_μm_eV": 1.71, "direct_absorption_at_589_nm_per_μm": 23, "efficiency_of_an_ideal_solar_cell_0.5_μm_thick_by_direct_absorption_percent": 7.1}, "structure": {"cell": {"a": 7.128, "b": 4.102, "c": 7.134, "beta": 109.32}, "sites": [["Ca", "1a", 0, 0, 0], ["Pb", "1f", 0, 0.5, 0.5], ["Sn", "1e", 0.5, 0.5, 0], ["Sn", "1g", 0.5, 0, 0.5], ["S", "2m", 0.2524, 0, 0.76], ["S", "2n", 0.2462, 0.5, 0.2397]], "relaxed_in": "r²SCAN+rVV10", "starting_structure": "a calculated one from the Alexandria database"}, "ground_state": {"method": "r²SCAN+rVV10", "program": "dft", "energy_above_hull_meV_per_atom": 76, "magnetic_order": "none"}, "notes_on_the_results": {"notes": ["Spin–orbit coupling takes much of HSE06's gap, so this spectrum, which lacks it, may be far from the real one.", "Every transition is moved up by 0.18 eV, which makes the least direct gap 0.40 eV, as in HSE06. The band gap in HSE06 is 0.36 eV, and without phonons nothing is absorbed between the two.", "The transition across r²SCAN+rVV10's least direct gap, at Γ, is allowed: its Kane energy 2|p|²/m is 1.41 eV, as a mean over polarisations.", "Some polarisation reaches 1 per μm at 0.45 eV, and at 0.74 eV all of them do, a spread of 0.29 eV. The first polarisation lies along b and the last at 33° from c, 90° apart.", "Up to 7 eV, the mean ε₂, smoothed by 0.1 eV, has a peak of 17 at 4.1 eV.", "Light of 589 nm lies above the direct gap, so the index there is the real part of a complex one, which we haven't tested and which can change fast with the wavelength. The mean index doesn't rise from 656 nm to 486, where it is 4.16 and 4.05, so it has no Abbe number.", "Sunlight (AM1.5G) offers 67.4 mA/cm² above the band gap of 0.36 eV, of which a film 500 nm thick on a mirror, with no reflection at its front, absorbs 62.5. With only the radiative loss of a perfect absorber with that gap, a film's efficiency would be 7.1%.", "Spin–orbit coupling, which is left out, leaves little or no band gap, and may move the onsets too. A solar cell's efficiency could be far from this one.", "The onsets share the error of HSE06's gap. In our tests on 27 semiconductors to which it gave under 1 eV, HSE06 missed the measured gap by 0.2 eV on average."]}, "run_times": {"this_property": ["HSE06 single point with band energies, 2 runs (8 atoms, 80 k-points): 19 s (bands at 2 k-points) and 25 s (bands at 5 k-points) on 16 vCPUs (Intel Xeon).", "r²SCAN+rVV10 single point with independent-particle optics (8 atoms, 168 k-points, 84-point k-mesh for the optics, 80 bands, k·p interpolation between the k-points): 85 s on 4 vCPUs (Intel Xeon).", "r²SCAN+rVV10 single point with independent-particle optics (8 atoms, 168 k-points, 1 k-point for the optics, 16 empty bands): 44 s on 4 vCPUs (Intel Xeon).", "Together these used 20 vCPU-minutes."]}}